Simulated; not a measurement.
{"formula": "Co2TiAl", "space_group": "Fm-3m", "property": "relaxed structure and ground state", "method": {"name": "rev-vdW-DF2", "program": "VASP 6.6.1", "in_general": "The crystal is relaxed with density functional theory in VASP, a plane-wave PAW code, using rev-vdW-DF2, a nonlocal van der Waals functional, with spin. DFT starts from a learned potential's guess (PET-MAD or PET-OMat) where that lies near the starting structure, and from the starting structure too where the guess goes far. A few collinear magnetic orders are tried wherever a moment survives, and the relaxation keeps the starting symmetry unless such an order lowers it. All this is at 0 K, for perfectly ordered crystals, without zero-point energy, spin–orbit coupling or a Hubbard U. VASP gives the energies, forces and stresses, and our own optimiser moves the atoms and the cell, with the stress corrected for the finite cutoff.", "caveats": ["This functional's exchange is a GGA's, which makes a magnetic insulator's gap far too narrow, or closes it. In our test rev-vdW-DF2 gave NiCl₂ 1.0 eV, where HSE06 gave 4.2."]}, "notes": ["This functional's exchange is a GGA's, which makes a magnetic insulator's gap far too narrow, or closes it. In our test rev-vdW-DF2 gave NiCl₂ 1.0 eV, where HSE06 gave 4.2."], "structure": {"cell": {"a": 5.796}, "sites": [["Co", "8c", 0.25, 0.25, 0.25], ["Ti", "4a", 0, 0, 0], ["Al", "4b", 0.5, 0.5, 0.5]], "relaxed_in": "rev-vdW-DF2", "starting_structure": "a calculated one from the Materials Project", "before_relaxation": {"space_group": "Fm-3m", "cell": {"a": 5.799}, "sites": [["Co", "8c", 0.25, 0.25, 0.25], ["Ti", "4a", 0, 0, 0], ["Al", "4b", 0.5, 0.5, 0.5]]}}, "values": {"volume_Å3_per_atom": 12.17, "density_g_per_cm3": 6.58, "formation_energy_eV_per_atom": -0.635, "band_gap_eV": 0.0, "magnetic_order": "ferromagnetic", "net_spin_moment_μB_per_formula_unit": 0.99, "largest_atomic_spin_moment_μB": 0.59}, "notes_on_the_results": {"notes": ["Relaxed Co₂TiAl: space group Fm-3m, 4 atoms in the primitive cell, 12.17 Å³ per atom, 6.58 g/cm³", "Neighbours: Co has 4 Ti at 2.51 Å, 4 Al at 2.51 Å and 6 Co at 2.90 Å. Ti has 8 Co at 2.51 Å and 6 Al at 2.90 Å. Al has 8 Co at 2.51 Å and 6 Ti at 2.90 Å.", "Formation energy: −0.635 eV per atom, from ferromagnetic hcp Co (space group P6_3/mmc), ω-Ti (space group P6/mmm; rev-vdW-DF2 puts this form 11 meV per atom lower than hcp Ti) and fcc Al (space group Fm-3m).", "Magnetism: ferromagnetic, with a net moment of 0.99 μB per formula unit (μ₀M = 0.237 T). The moments within atomic spheres, whose radii are about 0.4 of each atom's shortest bond and so grow with it, are Co 0.59, Ti −0.09 μB.", "This is the lowest state found from eight collinear starts. On the structure relaxed from parallel spins, rougher runs with fewer k-points give the states these energies in meV per Co, by the share of Co–Co pairs that are opposed: parallel, 0; 1/3 at 2.90 Å, +10.7; 1/6 at 2.90 Å, +13.2; 2/3 at 2.90 Å (0.3 μB on Co), +24. With each relaxed and with the full k-points, the best other state lies 10.3 meV per Co higher. The list leaves out the state without moments, which lies at +26.", "Band gap (rev-vdW-DF2): none, so it is a metal. The density of states at the Fermi level, averaged over about 0.1 eV, is 0.40 per eV per atom. Its spin polarisation is 83%, in favour of the majority spin. It is on the verge of being a half-metal, and isn't counted as one: the minority spin has a gap of 0.35 eV, with the Fermi level within 0.05 eV of its upper edge."]}, "run_times": {"this_calculation": ["VASP, rev-vdW-DF2 single point, 9 runs: from 30 s (4 atoms, 5×5×5 k-mesh, spin-polarised, light settings) to 4.3 min (8 atoms, 1,372 k-points, spin-polarised) on 16 vCPUs, summing to 14 min.", "VASP, rev-vdW-DF2 single point (16 atoms, 128 k-points, spin-polarised, light settings): 3.8 min on 32 vCPUs (Intel Xeon).", "The learned potential PET-OMat, finite-difference Hessian to precondition DFT's relaxation, 3 runs: from 7 s (4 atoms) to 9 s (8 atoms) on 4 vCPUs (Intel Xeon), summing to 25 s.", "VASP, rev-vdW-DF2 relaxation, 4 runs (spin-polarised): from 1.8 min (4 atoms, 432 k-points, 3 steps) to 11 min (8 atoms, 1,372 k-points, 4 steps) on 16 vCPUs, summing to 21 min.", "VASP, rev-vdW-DF2 single point with band energies (4 atoms, 14×14×14 k-mesh, bands at 109 k-points, spin-polarised): 78 s on 16 vCPUs (AMD EPYC).", "Together these used 12 vCPU-hours."]}}